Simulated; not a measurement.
{"formula": "Mg2GeBi", "space_group": "R3m", "property": "orbital make-up of the electronic states", "method": {"name": "r²SCAN+rVV10, with Löwdin's projections of the states", "program": "our DFT code", "known_error": "In our tests on 61 crystals, our DFT code and VASP agreed within 0.05 eV on a centre and 1 point on a share nine times in ten, but another choice of orbitals often changes a share by 10 to 60% of itself, and typically moves a centre by 0.1 eV, or by 0.3 for an early metal's d and 0.7 for a metal's p."}, "notes": ["Our DFT code projects the states on free atoms' orbitals, made orthogonal by Löwdin's method, and our own script averages over energy, so counts and shares are approximate.", "A shell's centre is the mean energy of the middle 80% of its filled states, over all its element's atoms, and its marks are the means around their 10% and 90% points. Its count includes its share of the bonds, so a formally empty shell has one too.", "Energies are from the Fermi level, and states are counted down to −17 eV. A shell may have gaps between its marks, so its centre is a mean and needn't be a level. Weight in a distant band can pull a mark far out, and the centre too.", "Densities of states are of both spins, and are converged to about 5%, except beside narrow peaks and in dips. Those at the Fermi level are averaged over about 0.1 eV, so beside a steep edge they take in its tail.", "The rest of the states lies in shells that aren't named, such as most elements' outer s, or in no orbital, as between the atoms. Most metals' empty p shells aren't projected on, so their neighbours' counts and shares take in part of that weight.", "These states are calculated without spin–orbit coupling, which would split Bi 6p."], "structure": {"cell": {"a": 4.388, "c": 17.469}, "sites": [["Mg", "3a", 0, 0, 0], ["Mg", "3a", 0, 0, 0.2021], ["Ge", "3a", 0, 0, 0.5974], ["Bi", "3a", 0, 0, 0.4358]], "relaxed_in": "r²SCAN+rVV10", "starting_structure": "a calculated one from the Alexandria database"}, "values": {"filled_shells": {"Ge 4s": {"electrons_per_atom": 1.7, "centre_eV": -8.28, "lower_mark_eV": -10.6, "upper_mark_eV": -3.9}, "Ge 4p": {"electrons_per_atom": 3.8, "centre_eV": -2.54, "lower_mark_eV": -5.1, "upper_mark_eV": -0.8}, "Bi 6s": {"electrons_per_atom": 1.9, "centre_eV": -10.96, "lower_mark_eV": -11.8, "upper_mark_eV": -6.5}, "Bi 6p": {"electrons_per_atom": 4.0, "centre_eV": -2.52, "lower_mark_eV": -5.4, "upper_mark_eV": -0.6}}, "states_at_the_fermi_level_per_eV_per_atom": 0.26, "mean_states_per_eV_per_atom_in_ranges_from_the_fermi_level": {"−1.5 to 0 eV": 0.41, "−0.3 to 0 eV": 0.27, "0 to 0.3 eV": 0.25, "0 to 1.5 eV": 0.25}, "shares_at_the_fermi_level_percent": {"Bi 6p": 52, "Ge 4p": 35, "Ge 4s": 2, "Bi 6s": 1, "the rest": 10}, "states_at_the_fermi_level_per_eV_per_atom_of_its_element": {"Ge 4s": 0.018, "Ge 4p": 0.36, "Bi 6s": 0.01, "Bi 6p": 0.54}}, "ground_state": {"method": "r²SCAN+rVV10", "program": "our DFT code", "energy_above_hull_meV_per_atom": 95, "magnetic_order": "none"}, "notes_on_the_results": {"notes": ["Within 1.5 eV of the Fermi level the density of states, per eV and atom and averaged over about 0.1 eV, is highest (0.64) at −1.20 eV. Within 1.5 eV of the Fermi level it is lowest (0.18) at +0.95 eV."]}, "run_times": {"this_property": ["Our DFT code, r²SCAN+rVV10 single point with density of states (4 atoms, 10×10×10 k-mesh, 18×18×18 k-mesh for the density of states): 31 s on 16 vCPUs (Intel Xeon)."]}}